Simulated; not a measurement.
{"subject": "Diffusion of one Al adatom at a B step (with a triangular microfacet) of Ru(0001)", "series": ["Adatoms at a B step (with a triangular microfacet) of Ru(0001), in which the adatom changes", "Al adatoms at a B step (with a triangular microfacet) of metals' close-packed faces, in which the substrate's metal changes"], "substrate": "The cell has Ru₁₀₈ and one adatom, in 8.07 × 19.12 Å at 90°, and is 24.6 Å high. It was cut from the hcp crystal (a = 2.691 Å in PBEsol, and r²SCAN+rVV10's c/a of 1.577), with close-packed rows along x, and its lowest 54 atoms are held. The slab is the vicinal (1 0 -1 8) face, whose straight steps have no kinks and lie only four or five rows apart. The clean slab was relaxed in each semilocal method, also from one random shake, which found nothing lower by over 0.02 eV. No other reconstruction was tried, whatever the real face does.", "method": {"PBEsol": "Plane-wave PAW in the DFT code, with a cutoff of 420 eV (the middle of a smooth one), 4 × 2 k-points shifted off Γ, Gaussian smearing of 0.15 eV extrapolated to zero, and a dipole correction. Sites and saddles were run without spin, unless a test of each found a lower magnetic state. Each site and saddle is converged to 0.03 eV/Å on DFT's own forces, and each saddle's DFT curvature along its path is negative or nearly zero, unless a doubt says otherwise. Forces had an SCF tolerance of 1e-6 eV an atom, which is looser than the default. Each energy had the default, and the program's search for lower electronic states. In a magnetic slab that search keeps the order of the slab's moments.", "r²SCAN+rVV10": "Converged in the same way at its own lattice constant (+0.2%), with a cutoff of 450 eV. Its points began at PBEsol's, and it had no search of its own for other sites or paths.", "RPBE": "Converged in the same way at its own lattice constant (+1.6%), with a cutoff of 420 eV. Its points began at PBEsol's, and it had no search of its own for other sites or paths.", "search": "The learned potential PET-MAD-S v1.6.0 and then PET-OMAD-S v1.0.0, corrected to this case's 32 PBEsol points, proposed the structures. From 17 unlike places it found 8 sites and traced 6 paths between sites, and 3 exchanges with one surface atom, of which DFT followed the lowest if it came within about 0.6 eV of the hops. Every energy here is DFT's, but which sites a saddle joins, and the stability of each point in other directions, rest on that corrected potential.", "left_out": "The energies have no zero-point or thermal part, and no spin–orbit coupling. The cell is neutral, and the surface has no defects but those named."}, "known_errors": ["Against 5 measured barriers along steps, r²SCAN+rVV10's median error is 35% (0.27 eV), and against 10 measured Ehrlich–Schwoebel barriers it is 0.15 eV (120% of their mean size), with 0.68 eV the worst. PBEsol's are 39% and 136%, and RPBE's 30% and 98%. Always guessing the median measured value would err by 18% and 0.05 eV (44%), so both miss our marks. It was noticed afterwards that one measured descent probably counts from a trap at the step's brink. Counted so, r²SCAN+rVV10's median error falls to 0.10 eV (85%), which still misses. Real steps have kinks, at which descent can be easier. On flat faces, mostly of metals, r²SCAN+rVV10's barriers have a median error of 26% against 87 measurements, which misses our mark of 20%.", "Against 26 measured adsorption energies of metal atoms, nearly all on metals, r²SCAN+rVV10's median error is 26% (0.53 eV; always guessing the measured median gives 15%), and it binds too strongly in 21. That misses our mark of 10%.", "A harder search from other starts, begun on another potential, was made for 7 random cases of this sort (1 slower one had not ended, and may do worse). It changed none of 27 barriers by over 0.03 eV, and 1 more had a value in only one of the searches. Rearranged structures are only met by chance, and it met one over 0.1 eV below the usual search's lowest in none of those cases.", "In 4 random cases at steps, one more layer with a finer k-mesh and more vacuum changed barriers by a mean of 0.02 eV (4% of their mean size) and at most 0.05 eV, and adsorption energies by a mean of 0.01 eV (1% or less of their mean size) and at most 0.01 eV. It changed one case's Ehrlich–Schwoebel barriers by more, from +0.09 to -0.06 eV by a hop, and from -0.07 to -0.16 by exchange. Wider terraces weren't tried. "], "meanings": "An adsorption energy is from the clean slab and the free atom, and is negative where the atom binds. The terrace's hop runs along the step, between the first and second rows behind the edge's own. A barrier for descending counts from the lowest site at the brink, or from the terrace's if the brink has none. An Ehrlich–Schwoebel barrier is the descent's saddle less that of the terrace's hop. In an exchange the adatom takes the place of an atom of the edge, and pushes it out to the step's foot. Exchange on the terrace and along the foot isn't covered, though on some (100) faces it is the terrace's easier move.", "doubts": ["Some of these results are doubtful; see the notes after them."], "energies_eV": {"barrier for hopping on the terrace": {"PBEsol": 0.2, "r²SCAN+rVV10": 0.215, "RPBE": 0.188}, "barrier for hopping along the step's foot": {"PBEsol": 0.319, "r²SCAN+rVV10": 0.296, "RPBE": 0.28}, "barrier for descending by a hop": {"PBEsol": 0.646, "r²SCAN+rVV10": 0.628, "RPBE": 0.556}, "Ehrlich–Schwoebel barrier, by a hop": {"PBEsol": 0.584, "r²SCAN+rVV10": 0.584, "RPBE": 0.498}, "barrier for descending by exchange": {"PBEsol": 0.718, "r²SCAN+rVV10": 0.594, "RPBE": 0.602}, "Ehrlich–Schwoebel barrier, by exchange": {"PBEsol": 0.656, "r²SCAN+rVV10": 0.551, "RPBE": 0.545}, "energy at the step's foot, from the terrace": {"PBEsol": -0.801, "r²SCAN+rVV10": -0.755, "RPBE": -0.686}, "adsorption energy at the step's foot": {"PBEsol": -5.266, "r²SCAN+rVV10": -5.218, "RPBE": -4.389}}, "agreement_between_methods": ["The barrier for hopping along the step's foot spans 0.039 eV among these 3 methods, or 13% of their mean size.", "The adsorption energy at the step's foot spans 0.877 eV among these 3 methods, or 18% of their mean size.", "Of descent by a hop and descent by exchange, descent by a hop is lower in PBEsol and RPBE, while descent by exchange is lower in r²SCAN+rVV10.", "They agree on the sign of each energy that more than one of them gives."], "rates_per_second": {"about": "At 25, 100, 250 and 400 °C, for crossing one copy of that saddle from the site that its barrier counts from, by transition-state theory with no tunnelling or recrossing. Every method takes PBEsol's prefactors, which treat the adatom alone, on a held slab, as a quantum harmonic oscillator. The prefactors haven't been checked against measurements, and an error of 0.1 eV in a barrier changes a rate 49-fold at 25 °C and 5.6-fold at 400 °C.", "hopping on the terrace": {"prefactor": "3.8e12, 3.8e12, 3.8e12, 3.8e12 (from vibrations of 4.8, 4.8 and 9.2 THz at the site, and 6.1 and 9.0 THz across the saddle)", "PBEsol": "1.6e9, 7.6e9, 4.5e10, 1.2e11", "r²SCAN+rVV10": "8.9e8, 4.8e9, 3.2e10, 9.4e10", "RPBE": "2.6e9, 1.1e10, 5.9e10, 1.5e11", "fastest_over_slowest": "2.9, 2.3, 1.8, 1.6"}, "hopping along the step's foot": {"prefactor": "3.1e12, 3.1e12, 3.1e12, 3.1e12 (from vibrations of 4.2, 6.9 and 8.6 THz at the site, and 7.9 and 10.2 THz across the saddle)", "PBEsol": "1.2e7, 1.5e8, 2.6e9, 1.3e10", "r²SCAN+rVV10": "3.0e7, 3.1e8, 4.4e9, 1.9e10", "RPBE": "5.7e7, 5.1e8, 6.2e9, 2.5e10", "fastest_over_slowest": "4.6, 3.4, 2.4, 2"}, "descending by a hop": {"prefactor": "4.1e12, 4.0e12, 4.0e12, 4.0e12 (from vibrations of 4.6, 4.6 and 9.2 THz at the site, and 5.7 and 8.7 THz across the saddle)", "PBEsol": "4.9e1, 7.6e3, 2.4e6, 5.8e7", "r²SCAN+rVV10": "9.9e1, 1.3e4, 3.6e6, 7.9e7", "RPBE": "1.6e3, 1.2e5, 1.8e7, 2.7e8", "fastest_over_slowest": "33, 16, 7.4, 4.7"}, "descending by exchange": {"prefactor": "3.8e12, 3.8e12, 3.8e12, 3.8e12 (assumed to be that for hopping on the terrace, so these rates may be tenfold off or more)", "PBEsol": "2.8e0, 7.7e2, 4.6e5, 1.6e7", "r²SCAN+rVV10": "3.5e2, 3.6e4, 7.2e6, 1.4e8", "RPBE": "2.6e2, 2.8e4, 6.1e6, 1.2e8", "fastest_over_slowest": "1.2e2, 47, 16, 8.5"}}, "sites_and_saddles_in_PBEsol": {"terrace site": {"nearest_neighbours_A": "2 Ru at 2.46, 1 Ru at 2.48", "distance_beyond_the_edge's_row_A": -3.76, "height_over_the_edge's_row_A": 1.89, "most_displaced_atom_of_the_slab": "Ru, by 0.09 Å", "adatom's_Bader_charge_e": 1.05, "adatom's_Hirshfeld_moment_muB": 0.0, "change_in_the_work_function_eV": -0.22, "atoms_around_the_adatom_A": "Al 0.00 0.00 0.00; Ru 1.40 -0.41 -1.98; Ru -1.41 -0.41 -1.98; Ru 0.00 2.01 -1.45; Ru 2.69 1.94 -1.48; Ru -2.69 1.94 -1.48; Ru 0.00 -2.64 -2.51; Ru 0.00 0.86 -3.81"}, "saddle on the terrace": {"energy_over_the_terrace_site_eV": 0.2, "nearest_neighbours_A": "1 Ru at 2.40, 1 Ru at 2.42, 1 Ru at 2.85", "distance_beyond_the_edge's_row_A": -3.29, "height_over_the_edge's_row_A": 1.95, "most_displaced_atom_of_the_slab": "Ru, by 0.09 Å", "adatom's_Bader_charge_e": 0.98, "adatom's_Hirshfeld_moment_muB": 0.0, "change_in_the_work_function_eV": -0.24, "adatom's_rough_share_of_the_motion_along_the_path": 0.98, "atoms_around_the_adatom_A": "Al 0.00 0.00 0.00; Ru -0.54 -0.89 -2.17; Ru 0.89 1.56 -1.62; Ru -1.83 1.48 -1.61; Ru 2.19 -0.82 -2.13; Ru -0.49 3.67 -1.18; Ru -3.20 -0.81 -2.15; Ru 0.85 0.41 -3.98; Ru 0.85 -3.08 -2.67; Ru 3.55 1.49 -1.64"}, "site at the brink": {"energy_over_the_terrace_site_eV": 0.138, "nearest_neighbours_A": "1 Ru at 2.46, 2 Ru at 2.48", "distance_beyond_the_edge's_row_A": -1.43, "height_over_the_edge's_row_A": 1.9, "most_displaced_atom_of_the_slab": "Ru, by 0.10 Å", "adatom's_Bader_charge_e": 1.02, "adatom's_Hirshfeld_moment_muB": 0.0, "change_in_the_work_function_eV": -0.21, "atoms_around_the_adatom_A": "Al 0.00 0.00 0.00; Ru 0.00 1.92 -1.54; Ru 1.41 -0.39 -2.00; Ru -1.41 -0.39 -2.00; Ru -2.70 1.83 -1.53; Ru 2.70 1.83 -1.53; Ru 0.00 -2.64 -2.51; Ru 0.00 0.85 -3.81"}, "saddle of the descent by a hop": {"energy_over_the_terrace_site_eV": 0.784, "nearest_neighbours_A": "2 Ru at 2.43", "distance_beyond_the_edge's_row_A": 1.1, "height_over_the_edge's_row_A": 1.68, "most_displaced_atom_of_the_slab": "Ru, by 0.08 Å", "adatom's_Bader_charge_e": 0.89, "adatom's_Hirshfeld_moment_muB": 0.0, "change_in_the_work_function_eV": -0.14, "adatom's_rough_share_of_the_motion_along_the_path": 0.99, "atoms_around_the_adatom_A": "Al 0.00 0.00 0.00; Ru -1.42 -0.67 -1.85; Ru 1.42 -0.67 -1.85; Ru 0.00 0.66 -3.61; Ru 0.00 -2.83 -2.34; Ru 4.04 -0.69 -1.88; Ru -1.35 2.89 -3.19; Ru 1.35 2.89 -3.19"}, "saddle of the descent by exchange": {"energy_over_the_terrace_site_eV": 0.855, "nearest_neighbours_A": "1 Ru at 2.38, 2 Ru at 2.47", "distance_beyond_the_edge's_row_A": -0.86, "height_over_the_edge's_row_A": 1.44, "most_displaced_atom_of_the_slab": "Ru, by 1.00 Å, with its neighbours 1 Al at 2.38, 2 Ru at 2.44, 2 Ru at 2.77 Å", "adatom's_Bader_charge_e": 1.19, "adatom's_Hirshfeld_moment_muB": 0.0, "change_in_the_work_function_eV": -0.11, "adatom's_rough_share_of_the_motion_along_the_path": 0.31, "atoms_around_the_adatom_A": "Al 0.00 0.00 0.00; Ru 0.00 2.14 -1.04; Ru -1.43 -1.12 -1.68; Ru 1.43 -1.12 -1.68; Ru -2.60 1.18 -1.19; Ru 2.60 1.18 -1.19; Ru 0.00 0.23 -3.45; Ru 0.00 -3.30 -2.20; Ru -1.39 2.53 -3.01; Ru 1.39 2.53 -3.01"}, "site at the step's foot": {"energy_over_the_terrace_site_eV": -0.801, "nearest_neighbours_A": "1 Ru at 2.49, 2 Ru at 2.60, 2 Ru at 2.65", "distance_beyond_the_edge's_row_A": 2.29, "height_over_the_edge's_row_A": -0.06, "most_displaced_atom_of_the_slab": "Ru, by 0.12 Å", "adatom's_Bader_charge_e": 1.13, "adatom's_Hirshfeld_moment_muB": 0.0, "change_in_the_work_function_eV": -0.03, "atoms_around_the_adatom_A": "Al 0.00 0.00 0.00; Ru 0.00 -0.95 -2.30; Ru -1.37 1.36 -1.73; Ru 1.37 1.36 -1.73; Ru 1.36 -2.24 -0.42; Ru -1.36 -2.24 -0.42; Ru -2.69 -0.90 -2.20; Ru 2.69 -0.90 -2.20; Ru 0.00 3.66 -1.27; Ru 0.00 1.07 -3.94"}, "saddle along the step's foot": {"energy_over_the_terrace_site_eV": -0.482, "nearest_neighbours_A": "1 Ru at 2.37, 1 Ru at 2.39, 2 Ru at 2.76", "distance_beyond_the_edge's_row_A": 2.26, "height_over_the_edge's_row_A": 0.02, "most_displaced_atom_of_the_slab": "Ru, by 0.18 Å", "adatom's_Bader_charge_e": 1.27, "adatom's_Hirshfeld_moment_muB": 0.0, "change_in_the_work_function_eV": -0.06, "adatom's_rough_share_of_the_motion_along_the_path": 0.96, "atoms_around_the_adatom_A": "Al 0.00 0.00 0.00; Ru 0.00 1.48 -1.85; Ru 0.00 -2.35 -0.43; Ru -1.34 -0.86 -2.25; Ru 1.34 -0.86 -2.25; Ru -2.69 -2.22 -0.49; Ru 2.69 -2.22 -0.49; Ru -2.70 1.40 -1.82; Ru 2.70 1.40 -1.82; Ru -1.35 3.72 -1.34; Ru 1.35 3.72 -1.34"}}, "clean_surface": {"work_function_eV": {"PBEsol": 4.85, "r²SCAN+rVV10": 4.81, "RPBE": 4.54}, "largest_Hirshfeld_moment_of_an_atom_muB": {"PBEsol": 0.0, "r²SCAN+rVV10": 0.88, "RPBE": 0.0}}, "free_atom": {"moment_muB": {"PBEsol": 1.0, "r²SCAN+rVV10": 1.0, "RPBE": 1.0}}, "notes_on_the_results": {"doubts": ["For the site at the brink and saddle of the descent by exchange, the program warned in r²SCAN+rVV10 that it couldn't confirm the electronic state as the lowest.", "The clean slab is magnetic in r²SCAN+rVV10 (up to 0.88 μB on an atom), but not in PBEsol and RPBE. That magnetism may be an error of the functional, which its values then carry."]}, "run_times": ["r²SCAN+rVV10 relaxation of a bulk metal in the DFT code (2 atoms): 12 s on 8 vCPUs (AMD EPYC).", "r²SCAN+rVV10 relaxation of a clean slab (108 atoms): 2,992 s on 32 vCPUs (AMD EPYC).", "PBEsol relaxation of a bulk metal in the DFT code (2 atoms): 8 s on 8 vCPUs (AMD EPYC).", "PBEsol relaxation of a clean slab, 2 runs (108 atoms): 155 to 531 s each on 16 vCPUs (AMD EPYC).", "search for sites and paths on the learned potential PET-MAD-S v1.6.0 (109 atoms): 331 s on 8 vCPUs (AMD EPYC).", "PBEsol single points that steer the search in the DFT code, 4 runs (109 atoms): 154 to 1,326 s each on 16 vCPUs (AMD EPYC, AMD EPYC 9755, Intel Xeon).", "search for sites and paths on the learned potential PET-OMAD-S v1.0.0, corrected to the DFT points so far, 3 runs (109 atoms): 287 to 324 s each on 8 vCPUs (AMD EPYC).", "PBEsol points that settle a minimum, and its search for lower states, in the DFT code, 3 runs (109 atoms): 534 to 1,557 s each on 16 vCPUs (AMD EPYC, Intel Xeon).", "PBEsol points that settle a saddle, and its search for lower states, in the DFT code, 4 runs (109 atoms): 883 to 1,034 s each on 16 vCPUs (AMD EPYC, Intel Xeon).", "PBEsol single point of a clean slab, with the search for lower states, in the DFT code (108 atoms): 461 s on 16 vCPUs (AMD EPYC).", "PBEsol states of a free atom in the DFT code (1 atoms): 65 s on 8 vCPUs (AMD EPYC).", "PBEsol single points for the adatom's vibrations in the DFT code, 6 runs (109 atoms): 374 to 1,646 s each on 16 vCPUs (AMD EPYC, AMD EPYC 9755, Intel Xeon).", "r²SCAN+rVV10 single point of a clean slab, with the search for lower states, in the DFT code (108 atoms): 7,293 s on 16 vCPUs (AMD EPYC).", "r²SCAN+rVV10 states of a free atom in the DFT code (1 atoms): 222 s on 8 vCPUs (AMD EPYC).", "r²SCAN+rVV10 points that settle a minimum, and its search for lower states, in the DFT code, 3 runs (109 atoms): 1,946 to 7,295 s each on 32 vCPUs (AMD EPYC, Intel Xeon).", "r²SCAN+rVV10 points that settle a saddle, and its search for lower states, in the DFT code, 4 runs (109 atoms): 3,723 to 9,463 s each on 32 vCPUs (AMD EPYC, Intel Xeon).", "RPBE relaxation of a bulk metal in the DFT code (2 atoms): 8 s on 8 vCPUs (AMD EPYC).", "RPBE relaxation of a clean slab, 2 runs (108 atoms): 160 to 691 s each on 16 vCPUs (AMD EPYC).", "RPBE single point of a clean slab, with the search for lower states, in the DFT code (108 atoms): 752 s on 16 vCPUs (AMD EPYC).", "RPBE states of a free atom in the DFT code (1 atoms): 41 s on 8 vCPUs (AMD EPYC).", "RPBE points that settle a minimum, and its search for lower states, in the DFT code, 3 runs (109 atoms): 475 to 795 s each on 16 vCPUs (AMD EPYC, Intel Xeon).", "RPBE points that settle a saddle, and its search for lower states, in the DFT code, 4 runs (109 atoms): 520 to 1,635 s each on 16 vCPUs (AMD EPYC, Intel Xeon)."]}